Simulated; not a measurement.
{"property": "migration barrier, by several methods", "host": "BAs", "host_structure": "zinc-blende", "defect": "interstitial Al", "charge": 3, "unpaired_electrons": 0, "definition": "The highest point of the lowest path that was found on which the guest can travel without end in at least one direction, counted from the defect's lowest form (a form is a relaxed local minimum), at a fixed charge and spin. As for diffusion in equilibrium, the path needn't pass through that form, though a guest that starts there has to get out of it first. The guest may take a host atom's site while that atom stays beside it (within 3.3 Å for the lowest form, unless the path has a lower one, and about 4.7 Å on the way, or 0.3 Å more in the larger cell). It leaves out the energy to form the defect, and any trapping at others. That path is r²SCAN's, for travel in all three dimensions. A rough first look in r²SCAN tried the charges +3 and +1. This one was taken as the lowest of those over part of the gap. It needn't be the stable one at a given Fermi level.", "in_every_method": "The structures are r²SCAN's, in fixed supercells on the host's r²SCAN lattice, and the other methods' values are at those. A method shares the doubts of those that it builds on. There is no zero-point, thermal or spin–orbit term, and the two functionals have no added dispersion term. The values are for supercells with no spin polarisation, and a state with opposite moments on two parts of the defect can be lower. A charged cell has a uniform background, and no correction, which would nearly cancel in a barrier.", "check_against_measurements": "Only the two functionals were set against measurements of anything like this defect. The search can miss a lower form or path, which no later method would mend, and a measured barrier can include trapping or be along a harder direction.", "methods": [{"method": "r²SCAN", "program": "dft", "how": "Plane-wave PAW DFT, on the host's r²SCAN lattice, with the supercell fixed and all atoms free. Forms were relaxed from many starts and joined by climbing-image elastic bands, in r²SCAN at 420 eV, in 64 sites with 2×2×2 k-points. The search then went on from its low forms and hops in 216 sites with one mean-value k-point. In all it took 38 relaxations and 11 bands in r²SCAN. r²SCAN's barrier is from single points on the deciding structures, at 520 eV with 2×2×2 k-points. Those runs were made earlier, and aren't among the times below.", "known_error": "It missed 10 loosely measured barriers of interstitials, most in nitrides, by 0.43 eV on average (at worst 1.15 too low).", "barrier_eV": 2.11}, {"method": "HSE06", "program": "dft", "how": "r²SCAN's value, plus the change from r²SCAN to HSE06 in self-consistent single points, in 64 sites at 520 eV with 2×2×2 k-points.", "known_error": "With its own structures it did about as well as r²SCAN on those.", "barrier_eV": 2.16}, {"method": "RPA+ on r²SCAN's orbitals", "program": "dft", "how": "r²SCAN's value, plus the change from r²SCAN to exact exchange with random-phase correlation and a local short-range correction, evaluated once on r²SCAN's orbitals. That is for the whole cell of 64 sites at 500 eV, without the cores' correlation, at the one k-point (½, ½, 0).", "known_error": "It wasn't checked on this sort of defect, and was no nearer than r²SCAN to other guests' measured barriers. Another k-point moved its change by up to 0.24 eV in a test with a small gap, and by 0.03 or less in four others.", "barrier_eV": 2.06, "each_run_with_its_scf": ["11.1 minutes on 32 vCPUs, with 18 GiB", "12.1 minutes on 32 vCPUs, with 18 GiB"]}, {"method": "RPA+ on HSE06's orbitals", "program": "dft", "how": "HSE06's value, plus the change from HSE06 to exact exchange with random-phase correlation and a local short-range correction, evaluated once on HSE06's orbitals. That is for the whole cell of 64 sites at 500 eV, without the cores' correlation, at the one k-point (½, ½, 0).", "known_error": "It wasn't checked on this sort of defect, and was no nearer than r²SCAN to other guests' measured barriers. Other k-points moved its change by up to 0.05 eV in five hops in Si and Ge.", "barrier_eV": 2.07, "each_run_with_its_scf": ["13.8 minutes on 32 vCPUs, with 21 GiB", "13.0 minutes on 32 vCPUs, with 21 GiB"]}, {"method": "CCSD(T) embedded in RPA+", "program": "dft", "how": "The value in RPA+ on HSE06's orbitals, plus the change when coupled cluster with singles, doubles and perturbative triples replaces it for 54 electrons on and around 1 Al, 4 B and 3 As, in the same cell and at the same k-point. It keeps about 8 to 11 virtual natural orbitals for each occupied one, with an MP2 correction for more. The rest of the crystal stays in RPA+.", "known_error": "It wasn't checked on this sort of defect, and was no nearer than r²SCAN to other guests' measured barriers. A larger region or more virtual orbitals moved it by up to 0.03 eV in five simple closed-shell hops.", "doubts": ["Some of these results are doubtful; see the notes after them."], "barrier_eV": 2.1, "each_run_with_its_scf_and_rpa": ["35.5 minutes on 32 vCPUs, with 30 GiB", "33.2 minutes on 32 vCPUs, with 30 GiB"], "notes_on_the_results": {"doubts": ["The region's orbitals weren't clearly set apart from the rest in both structures, so the two regions may not be alike.", "The program warned of embedding_orbital_count_uncertain, as given below."]}}], "warnings_in_those_runs": {"correlation_precision": "With these settings, the correlated method runs partly below double precision.", "embedding_orbital_count_uncertain": "The ccsd_t region doesn't have a well-defined number of occupied orbitals, so its energy can jump between runs."}, "structures": {"about": "r²SCAN's places in the smaller cell, in Å, of the atoms near the change, at the minimum and then at the saddle, where like atoms are paired by nearness. The saddle needn't lie beside the minimum, so the arrows needn't show a single hop, and an atom's periodic image may be nearer to the guest than the place that is shown. A star marks CCSD(T)'s region.", "unit_cell_ang": [[4.784, 0.0, 0.0], [0.0, 4.784, 0.0], [0.0, 0.0, 4.784]], "supercell_ang": [[0.0, 0.0, 9.568], [9.568, 0.0, 0.0], [0.0, 9.568, 0.0]], "atoms": ["Al* 0.00 0.00 0.00 → -0.77 0.77 0.77", "B* -1.23 -1.23 1.23 → -1.22 -1.28 1.22", "B* 1.23 -1.23 -1.23 → 1.19 -1.19 -1.19", "B* -1.23 1.23 -1.23 → -1.22 1.22 -1.28", "B* 1.23 1.23 1.23 → 1.28 1.22 1.22", "As* -2.52 0.00 0.00 → -2.66 -0.09 -0.09", "As* 0.00 2.52 0.00 → 0.09 2.66 -0.09", "As* 0.00 0.00 2.52 → 0.09 -0.09 2.66", "As 0.00 -2.52 0.00 → 0.01 -2.41 -0.01", "As 2.52 0.00 0.00 → 2.41 -0.01 -0.01", "As 0.00 0.00 -2.52 → 0.01 -0.01 -2.41", "As -2.40 2.40 2.40 → -2.37 2.37 2.37", "B -3.62 1.23 1.23 → -3.65 1.20 1.19", "B -1.22 3.62 1.22 → -1.20 3.66 1.19", "B -1.23 1.23 3.62 → -1.20 1.20 3.65"]}, "run_times": ["r²SCAN single point, in the DFT code, 2 runs (65 atoms): 20 s each on 16 vCPUs (AMD EPYC).", "HSE06 single point, in the DFT code, 2 runs (65 atoms): 85 to 89 s each on 16 vCPUs (AMD EPYC).", "RPA+ single point on r²SCAN's orbitals, in the DFT code, 2 runs (65 atoms): 665 to 725 s each on 32 vCPUs (AMD EPYC).", "RPA+ single point on HSE06's orbitals, in the DFT code, 2 runs (65 atoms): 781 to 830 s each on 32 vCPUs (AMD EPYC).", "CCSD(T) within RPA+ single point on HSE06's orbitals, in the DFT code, 2 runs (65 atoms): 1,996 to 2,134 s each on 32 vCPUs (AMD EPYC)."]}